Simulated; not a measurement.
{"series": "Films of Ti5Si3 (Mn5Si3 type) with diffuse faces", "what_changes": "the face and the current's direction", "about": "These values are gathered from the members' own records, and the series may have further members that aren't given here. A pair of members is compared in the methods that have both. The methods disagree on it if two put it in opposite orders, each by more than any stated margin, and it's otherwise too close to tell if one is within that margin. Signs are counted likewise. A percentage is null where the mean size is within the margin. Agreement between methods doesn't show that they're right.", "quantities": [{"quantity": "the resistivity at 10 nm and 295 K, in µΩ cm", "methods_and_checks": ["Plane-wave PAW DFT, on perfect crystals, each at its functional's own 0 K lattice. Each film or square line is a flawless single crystal at 295 K, with the bulk's bands, and with walls that are assumed to scatter every electron diffusely. Grain boundaries, liners, surface states and confinement are left out, so the narrowest widths only show that model's limit. It's solved in the relaxation-time approximation, in which each state takes the transport time of the nearest patch of the Fermi surface in the bulk's full Boltzmann solution for scattering by phonons. A mean is over 192 evenly spread orientations, as for long grains in series. This model passed its lab check on elemental metals' films. With diffuse faces the main method differed from 16 measured rises in resistivity of thin single-crystal films, of 6 elemental metals and nearly all from one laboratory, by 39% on average (12 too low), where our limit for passing is 50%, and gave about half of the one magnet's. It differed from 12 less certain values by a factor of 1.5 on average. An earlier study of this model missed a stricter limit on more films. Lines are unchecked. No compound has a firm check. The indices count a conventional cell whose a, b and c are 7.44, 7.44 and 5.11 Å."], "members": [{"member": "(0001), with the current along [11-20]", "r²SCAN": 72.9, "PBEsol": 70.5, "RPBE": 76.8}, {"member": "(0001), with the current at right angles to [11-20]", "r²SCAN": 72.9, "PBEsol": 70.5, "RPBE": 76.8}, {"member": "(10-10), with the current along [0001]", "r²SCAN": 33.7, "PBEsol": 32.4, "RPBE": 36.8}, {"member": "(10-10), with the current at right angles to [0001]", "r²SCAN": 73.2, "PBEsol": 70.3, "RPBE": 77.8}, {"member": "(11-20), with the current along [0001]", "r²SCAN": 33.7, "PBEsol": 32.4, "RPBE": 36.8}, {"member": "(11-20), with the current at right angles to [0001]", "r²SCAN": 72.1, "PBEsol": 69.4, "RPBE": 76.4}, {"member": "(10-11), with the current along [-12-10]", "r²SCAN": 72.7, "PBEsol": 70.2, "RPBE": 77.0}, {"member": "(10-11), with the current at right angles to [-12-10]", "r²SCAN": 62.2, "PBEsol": 59.9, "RPBE": 66.3}], "agreement": {"margin": 0.6, "all methods": {"on_each_member's_sign": {"agree": 8, "disagree": 0}, "on_each_pair's_order": {"agree": 18, "disagree": 0, "too_close_to_tell": 10}}, "PBEsol against r²SCAN": {"on_each_member's_sign": {"agree": 8, "disagree": 0}, "on_each_pair's_order": {"agree": 20, "disagree": 0, "too_close_to_tell": 8}, "mean_difference": -2.23, "mean_absolute_difference_as_percent_of_the_mean_size": 3.6, "mean_absolute_difference_in_changes_between_members_as_percent_of_their_mean_size": 3.7}, "RPBE against r²SCAN": {"on_each_member's_sign": {"agree": 8, "disagree": 0}, "on_each_pair's_order": {"agree": 18, "disagree": 0, "too_close_to_tell": 10}, "mean_difference": 3.91, "mean_absolute_difference_as_percent_of_the_mean_size": 6.3, "mean_absolute_difference_in_changes_between_members_as_percent_of_their_mean_size": 3.5}}}]}